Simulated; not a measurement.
{"formula": "Ba3Sr3ZnIn2", "space_group": "P-62m", "property": "electric field gradients and quadrupole couplings", "method": {"name": "r²SCAN", "program": "dft", "known_error": "In our tests on 74 crystals, none a known magnet or with a U, 83 quadrupole couplings lay typically 10% from the measured ones, but small ones can be far off, and in four salts with nearly degenerate d orbitals Fe's Mössbauer splittings were mostly 1.6 to 3 times too large."}, "notes": ["The gradients are for atoms at rest. Vzz is the tensor's principal value of largest size. A coupling is the size of eQVzz/h, for the isotope's tabulated quadrupole moment Q (Stone, IAEA, INDC(NDS)-0833, 2021).", "Spin–orbit coupling is left out, which can move the gradients at and beside In. In our tests it moved some heavy elements' by next to nothing, and Bi's in Bi₂Se₃ by over half.", "The gradients are those of the magnetic state, whose order, uneven filling of the orbitals or slight distortion can give a site a gradient or an asymmetry that the structure's symmetry forbids. Where it makes a site's atoms differ, the largest is given. An NQR line leaves out the hyperfine field of that order, which would split it.", "The remaining notes are on the crystal's structure and ground state.", "r²SCAN can give a metal moments that are too large, or that the real one lacks, and can choose the wrong order."], "caution": "Some of these results are doubtful; see the notes after them.", "structure": {"cell": {"a": 9.71, "c": 4.651}, "sites": [["Ba", "3f", 0.2517, 0, 0], ["Sr", "3g", 0.5858, 0, 0.5], ["Zn", "1b", 0, 0, 0.5], ["In", "2c", "1/3", "2/3", 0]], "relaxed_in": "r²SCAN", "starting_structure": "a calculated one from the Alexandria database"}, "values": {"sites": {"Ba": {"Vzz_1e21_V_per_m2": 3.76, "asymmetry": 0.2, "isotope": "137Ba", "quadrupole_coupling_size_MHz": 21.4, "highest_NQR_line_MHz": 10.8}, "Sr": {"Vzz_1e21_V_per_m2": 6.36, "asymmetry": 0.09, "isotope": "87Sr", "quadrupole_coupling_size_MHz": 46.9, "highest_NQR_line_MHz": 7.81}, "Zn": {"Vzz_1e21_V_per_m2": 4.26, "asymmetry": 0.0, "isotope": "67Zn", "quadrupole_coupling_size_MHz": 12.6, "highest_NQR_line_MHz": 3.77}, "In": {"Vzz_1e21_V_per_m2": 14.5, "asymmetry": 0.0, "Vzz_axis": "along c", "isotope": "115In", "quadrupole_coupling_size_MHz": 271, "highest_NQR_line_MHz": 45.1}}}, "ground_state": {"method": "r²SCAN", "program": "dft", "energy_above_hull_meV_per_atom": 100, "magnetic_order": "ferromagnetic"}, "notes_on_the_results": {"notes": ["By Löwdin's projections, In's p orbital along the axis of Vzz holds 0.69 electrons, and the two across it 0.89 each on average. These counts move charge from anions to cations, so they compare only between sites with like neighbours, and to about 0.03 electron. In our tests such counts followed large changes of a gradient, but not always those of about 10%.", "At Ba, Sr and Zn, a coarser mesh of k-points may change the gradient by up to a quarter, or by 0.04 × 10²¹ V/m² where it is small."]}, "run_times": {"this_property": ["r²SCAN single point with electric field gradients, 2 runs (9 atoms, spin-polarised): 3.2 min (686 k-points) and 4.5 min (1,458 k-points) on 16 vCPUs (Intel Xeon).", "r²SCAN single point (9 atoms, 300 k-points, spin-polarised): 2.0 min on 16 vCPUs (Intel Xeon).", "Together these used 2.6 vCPU-hours."]}}